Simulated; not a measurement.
{"formula": "Y5Mg4Al", "space_group": "P4/mmm", "property": "Bader charges", "method": {"name": "r²SCAN, with Bader's analysis of the density", "program": "our DFT code", "known_error": "In our tests on over 100 crystals, our DFT code's and VASP's mean charges of an element differed by 0.01 e in the median, and by about 0.3 e at most, in perchlorates, where our DFT code's match a calculation with all the electrons."}, "notes": ["Sites are numbered by element in the order of the structure's list, and are given only where an element's atoms differ by 0.05 e or more.", "A Bader charge is not an oxidation state: in a salt it's usually smaller, and in an alloy it also counts how the atoms share the space.", "Our own script averages the atoms' charges, and gives any maximum of the density on a bond between two like atoms of a non-metal or metalloid to those atoms.", "Electrons between the atoms, as in an electride, count as an atom's unless the density has a maximum there."], "caution": "The crystal's structure or ground state is in some doubt; see the notes after the results.", "values": {"mean_charges_e": {"Y": 1.08, "Mg": -0.87, "Al": -1.95}, "charges_of_unlike_sites_e": {"Y1": 0.99, "Y2": 0.99, "Y3": 1.22, "Mg1": -0.98, "Mg2": -0.76}, "mean_basin_volumes_Å3": {"Y": 22.4, "Mg": 29.9, "Al": 36.1}}, "structure": {"cell": {"a": 3.74, "c": 19.149}, "sites": [["Y", "1a", 0, 0, 0], ["Y", "2g", 0, 0, 0.2054], ["Y", "2g", 0, 0, 0.4089], ["Mg", "2h", 0.5, 0.5, 0.1029], ["Mg", "2h", 0.5, 0.5, 0.3065], ["Al", "1d", 0.5, 0.5, 0.5]], "relaxed_in": "r²SCAN", "starting_structure": "a calculated one from the Alexandria database"}, "ground_state": {"method": "r²SCAN", "program": "our DFT code", "energy_above_hull_meV_per_atom": 9, "magnetic_order": "ferromagnetic", "kind_of_order_is_decided_in_this_method": false}, "notes_on_the_results": {"notes": ["The remaining notes are on the crystal's structure and ground state.", "The magnetic order is undecided, since the lowest states are too close to rank with confidence. DFT often gives a metal weak moments that the real one lacks, so this one's may not be real."]}, "run_times": {"this_property": ["Our DFT code, r²SCAN single point with Bader charges (10 atoms, 507 k-points, spin-polarised): 29 s on 16 vCPUs (AMD EPYC)."]}}